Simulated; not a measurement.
{"formula": "Ge", "space_group": "Fd-3m", "property": "relaxed structure and ground state", "method": {"name": "BLYP", "program": "dft", "in_general": "The crystal is relaxed with density functional theory in a plane-wave PAW code, using BLYP, a GGA functional, with spin. DFT starts from a learned potential's guess (PET-MAD or PET-OMat) where that lies near the starting structure, and from the starting structure too where the guess goes far. A few collinear magnetic orders are tried wherever a moment survives, and the relaxation keeps the starting symmetry unless such an order lowers it. All this is at 0 K, for perfectly ordered crystals, without zero-point energy, spin–orbit coupling, a Hubbard U or long-range dispersion forces."}, "structure": {"origin_choice": 2, "cell": {"a": 5.884}, "sites": [["Ge", "8a", 0.125, 0.125, 0.125]], "relaxed_in": "BLYP", "starting_structure": "a measured one from the Crystallography Open Database", "before_relaxation": {"space_group": "Fd-3m", "origin_choice": 2, "cell": {"a": 5.658}, "sites": [["Ge", "8a", 0.125, 0.125, 0.125]]}}, "values": {"volume_Å3_per_atom": 25.46, "density_g_per_cm3": 4.74, "formation_energy_eV_per_atom": 0.0, "band_gap_eV": 0.0, "magnetic_order": "none"}, "measured": ["Measured at 298 K: a = 5.658 Å (Hom et al., Journal of Applied Crystallography, 1975; COD 9011999). The relaxed volume is 12.5% larger."], "notes_on_the_results": {"notes": ["Relaxed Ge: space group Fd-3m, 2 atoms in the primitive cell, 25.46 Å³ per atom, 4.74 g/cm³", "Neighbours: Ge has 4 Ge at 2.55 Å [tetrahedron].", "Formation energy: 0.000 eV per atom, from Ge (space group Fd-3m).", "Magnetism: no moments survive from a start with parallel spins.", "Band gap (BLYP): none, as the valence and conduction bands overlap, by at least 0.17 eV. The density of states at the Fermi level, averaged over about 0.1 eV, is 0.05 per eV per atom."]}, "run_times": {"this_calculation": ["BLYP single point (2 atoms, 6×6×6 k-mesh, spin-polarised): 1 s on 4 vCPUs (Intel Xeon).", "BLYP relaxation, 2 runs (2 atoms): 4 s (2,000 k-points, 5 steps) and 6 s (16×16×16 k-mesh, 3 steps) on 4 vCPUs (Intel Xeon).", "BLYP single point with band energies, 3 runs (2 atoms, 1,024 k-points): from 2 s (bands at 19 k-points) to 4 s (bands at 467 k-points) on 4 vCPUs (Intel Xeon), summing to 9 s.", "Together these used 80 vCPU-seconds."]}}